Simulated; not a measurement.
{"material": "amorphous SiO₂/largely crystalline HfO₂ with an oxide layer of 50% Ca and 50% Sn", "family": "dipole layers between amorphous silica and largely crystalline hafnia", "design": {"dopant": "Sn", "codopant": "Ca", "share": 50}, "added_cations_1e14_per_cm2": {"Ca": 3.63, "Sn": 3.63}, "method": "Learned potentials made this structure. NEP89 quenched the two films, and PET-MAD relaxed them, and then, with every mass set to 25 u, melted the middle of the stack at 5000 K, held it at 3200 K for 4.5 ps, cooled it to 1400 K in 9 ps and then to 100 K, and relaxed it. r²SCAN at 500 eV (PAW, Γ point, dipole correction) then relaxed it for up to 12 steps, towards 0.12 eV/Å. Atoms tagged 0 stayed where the potentials put them, and those tagged 2 moved as one body. The undoped stacks' and crystalline oxides' values were calculated beforehand in the DFT code, with the same PAW files. A threshold shift is the vacuum step of a blank, which is the same stack with a layer of HfO₂, less this stack's.", "check_against_measurements": "This method missed its check: for six elements, differences between mean shifts were 0.32 V off, where 0.25 was allowed and predicting no change gives 0.44. That supports a large change's direction, and not its size. The other quantities are unchecked. No measured shift was compared for Ca. No measured shift was compared for Sn.", "limits": "There is no silicon channel, gate metal or fixed charge, and the layer was put at the interface by hand. The potentials have no explicit long-range electrostatics. PET-MAD's energies favour large dipoles more than r²SCAN's do, so it probably exaggerates differences between layers. The slab's free faces can set its gap. The melt's height is fixed by an assumed volume for each oxide, which the added thickness mostly repeats.", "note": "This is one small glass. Its step scatters from glass to glass by 0.6 to 1.2 V, depending on the layer, so only the mean of many is a prediction. A state's shares are as the DFT code divides it among the atoms, and another division would give other shares.", "zero_of_the_shifts": "The blank only adds HfO₂ to HfO₂, which should shift nothing, yet its vacuum step lies 0.26 ± 0.05 V from that of the stack with no layer, for an unknown cause. So the zero of these shifts is unsure by about that much, and those from the blank were mostly more negative than the measured ones.", "threshold_shift_of_all_cells_V": {"mean": -0.522, "standard_error": 0.074, "cells": 123, "mean_from_the_stack_with_no_layer": -0.273}, "r2SCAN": {"vacuum_step_hafnia_less_silica_eV": -0.999, "slab_gap_eV": 3.514, "highest_filled_state_shares": {"O": 0.56, "Si": 0.03, "Hf": 0.0, "Sn": 0.41, "Ca": 0.01}, "lowest_empty_state_shares": {"O": 0.61, "Si": 0.03, "Hf": 0.05, "Sn": 0.29, "Ca": 0.02}, "threshold_shift_V": -0.296, "largest_force_left_eV_per_angstrom": 0.331, "dopants": {"Ca": {"effective_coordination_number": 4.75, "oxygen_bond_angstrom": 2.354, "share_of_its_oxygens_on_Si": 0.56, "share_of_its_oxygens_on_Hf": 0.39}, "Sn": {"effective_coordination_number": 4.33, "oxygen_bond_angstrom": 2.035, "share_of_its_oxygens_on_Si": 0.44, "share_of_its_oxygens_on_Hf": 0.5}}, "Si_O_Si_bridges": 41, "oxygens_on_one_Si": 14, "O_O_bonds": 1}, "structure_from_the_learned_potentials": {"cell_angstrom": [10.5, 10.5, 29.0], "elements": "O O Si O O O O Si O O O Si O O O Si O Si Si O O O O O O O Si O Si Si O O O Si O O Si O Si O Si O O O O Si O O Si O Si O O O O Si O O Si O O Si Si O O Si Si O Si Si O O O O Hf O O O O O O O O O Hf Hf O Hf Hf O O Hf O Hf O O O Hf O Hf Hf O O O O O O Hf Hf O O O Hf Hf O O Hf O Hf O O Hf O O O Hf O O O O Hf Hf O Hf O O O Hf O O O O Hf Hf O Sn O Ca O O O Ca Sn O Sn O O O Ca O O Ca Sn O", "tags": "10001001100001100100101100100110101011111001100111110011100001001111001122121112221222121112211211212121222122111212121122221221111222112111212111111111111111111111", "positions_angstrom": [[5.136, 0.825, 9.55], [10.329, 9.98, 5.453], [3.38, 1.358, 6.156], [6.757, 5.049, 8.35], [0.758, 9.569, 9.966], [6.169, 8.656, 5.653], [4.841, 9.188, 7.835], [6.658, 10.062, 13.618], [4.538, 4.387, 18.274], [3.032, 5.545, 5.228], [8.821, 7.913, 5.529], [7.364, 7.682, 6.196], [7.902, 3.769, 6.381], [8.164, 6.968, 10.016], [3.006, 2.275, 10.304], [0.332, 0.782, 6.271], [10.494, 8.426, 7.561], [4.134, 2.057, 9.186], [10.331, 9.633, 8.65], [9.469, 2.91, 8.377], [9.465, 4.656, 10.588], [4.723, 3.605, 8.977], [4.857, 5.661, 10.483], [3.891, 9.101, 10.496], [10.488, 4.592, 6.673], [1.016, 7.548, 5.262], [10.256, 3.61, 9.663], [3.54, 8.05, 5.89], [9.413, 3.357, 6.816], [4.815, 5.538, 12.121], [7.767, 6.685, 14.669], [0.295, 0.471, 7.875], [0.382, 2.464, 10.589], [10.304, 8.426, 5.931], [3.255, 5.778, 12.475], [1.853, 0.997, 5.836], [0.735, 9.894, 11.597], [6.998, 4.499, 10.699], [2.298, 4.749, 13.384], [3.567, 7.096, 15.068], [1.808, 2.223, 11.381], [9.912, 2.078, 5.949], [6.963, 6.157, 5.893], [1.029, 5.611, 13.817], [0.946, 4.575, 9.133], [3.625, 4.202, 5.994], [1.872, 6.428, 7.393], [5.1, 9.736, 13.78], [7.697, 8.327, 9.28], [6.437, 9.064, 9.915], [5.788, 4.659, 9.605], [1.275, 8.673, 12.478], [3.558, 1.579, 7.763], [3.666, 2.724, 5.304], [5.34, 4.21, 12.861], [4.941, 9.644, 9.469], [3.142, 4.249, 14.721], [4.324, 0.111, 5.689], [2.386, 6.914, 5.91], [5.187, 4.408, 6.362], [7.48, 7.823, 7.796], [8.202, 5.589, 10.873], [4.714, 9.126, 6.234], [2.556, 3.998, 7.218], [9.698, 10.228, 11.998], [7.198, 7.108, 13.248], [4.702, 6.973, 16.17], [7.474, 8.688, 13.105], [6.7, 4.818, 6.739], [1.29, 4.928, 7.629], [8.272, 6.215, 12.36], [8.804, 9.532, 9.207], [6.322, 5.73, 23.708], [1.072, 8.484, 21.947], [2.847, 3.163, 18.638], [1.063, 5.756, 21.756], [1.346, 4.555, 18.072], [0.831, 9.716, 18.203], [6.997, 0.742, 12.573], [4.576, 8.486, 21.935], [4.574, 0.511, 21.75], [6.322, 0.48, 23.703], [7.256, 0.023, 15.091], [2.819, 5.731, 23.702], [9.824, 9.604, 22.245], [8.07, 1.767, 23.34], [6.302, 1.835, 20.099], [8.07, 7.016, 23.337], [0.918, 0.685, 19.57], [9.628, 1.88, 19.308], [4.458, 1.909, 18.159], [4.572, 1.768, 23.334], [4.57, 3.234, 21.945], [4.554, 0.572, 19.682], [6.354, 4.586, 20.144], [9.821, 8.168, 23.772], [9.862, 4.868, 16.433], [8.064, 0.572, 19.571], [6.319, 8.171, 23.759], [4.47, 5.951, 19.592], [4.571, 7.021, 23.329], [9.768, 10.013, 20.214], [6.319, 2.921, 23.769], [2.746, 1.815, 20.07], [1.067, 3.232, 21.944], [9.819, 5.727, 23.708], [8.078, 8.481, 21.947], [9.908, 8.273, 17.769], [9.817, 4.35, 22.237], [9.818, 2.919, 23.765], [6.246, 7.028, 19.56], [9.833, 4.594, 19.998], [8.135, 5.783, 19.552], [2.818, 4.352, 22.237], [1.279, 2.032, 17.962], [2.825, 8.17, 23.758], [2.714, 8.636, 18.23], [9.825, 0.478, 23.716], [10.096, 3.25, 17.772], [2.834, 7.082, 19.908], [2.819, 2.92, 23.764], [2.824, 9.603, 22.234], [8.077, 0.505, 21.759], [4.573, 5.756, 21.752], [8.193, 9.537, 18.115], [1.07, 1.767, 23.336], [2.826, 0.479, 23.701], [5.601, 5.574, 15.971], [4.055, 6.941, 17.709], [6.387, 9.801, 20.096], [6.16, 3.14, 18.636], [6.322, 4.352, 22.239], [8.068, 3.227, 21.945], [1.068, 7.018, 23.336], [7.306, 3.798, 15.198], [4.728, 9.619, 18.248], [8.069, 5.755, 21.756], [1.078, 5.956, 19.594], [2.804, 4.561, 20.162], [2.788, 9.853, 19.997], [1.067, 0.509, 21.756], [8.013, 6.899, 17.718], [6.328, 9.603, 22.234], [8.045, 5.479, 16.206], [2.003, 3.397, 12.472], [8.318, 0.937, 11.1], [2.805, 9.317, 16.439], [3.559, 8.431, 12.728], [7.201, 1.566, 17.783], [5.674, 6.811, 12.732], [5.421, 2.106, 15.529], [10.223, 7.541, 13.706], [7.544, 1.846, 15.81], [1.676, 0.719, 11.937], [6.47, 8.508, 18.24], [9.779, 7.082, 19.537], [9.437, 2.128, 16.299], [7.87, 4.267, 18.058], [4.637, 10.387, 15.941], [1.232, 7.199, 17.961], [10.155, 7.744, 15.931], [1.467, 6.006, 16.041], [5.178, 3.93, 14.835], [5.812, 8.184, 16.328]]}, "structure_after_r2SCAN": {"cell_angstrom": [10.5, 10.5, 29.0], "elements": "O O Si O O O O Si O O O Si O O O Si O Si Si O O O O O O O Si O Si Si O O O Si O O Si O Si O Si O O O O Si O O Si O Si O O O O Si O O Si O O Si Si O O Si Si O Si Si O O O O Hf O O O O O O O O O Hf Hf O Hf Hf O O Hf O Hf O O O Hf O Hf Hf O O O O O O Hf Hf O O O Hf Hf O O Hf O Hf O O Hf O O O Hf O O O O Hf Hf O Hf O O O Hf O O O O Hf Hf O Sn O Ca O O O Ca Sn O Sn O O O Ca O O Ca Sn O", "tags": "10001001100001100100101100100110101011111001100111110011100001001111001122121112221222121112211211212121222122111212121122221221111222112111212111111111111111111111", "positions_angstrom": [[5.18, 0.849, 9.525], [10.329, 9.98, 5.453], [3.38, 1.358, 6.156], [6.757, 5.049, 8.35], [0.691, 9.546, 10.009], [6.169, 8.656, 5.653], [4.841, 9.188, 7.835], [6.34, 9.793, 13.625], [3.996, 3.823, 18.168], [3.032, 5.545, 5.228], [8.821, 7.913, 5.529], [7.364, 7.682, 6.196], [7.902, 3.769, 6.381], [8.158, 7.007, 10.053], [2.989, 2.189, 10.3], [0.332, 0.782, 6.271], [10.494, 8.426, 7.561], [4.136, 2.059, 9.176], [10.331, 9.633, 8.65], [9.469, 2.91, 8.377], [9.39, 4.632, 10.574], [4.723, 3.605, 8.977], [4.68, 5.612, 10.439], [3.838, 9.158, 10.371], [10.488, 4.592, 6.673], [1.016, 7.548, 5.262], [10.23, 3.621, 9.644], [3.54, 8.05, 5.89], [9.413, 3.357, 6.816], [4.605, 5.398, 12.064], [7.36, 6.344, 14.694], [0.295, 0.471, 7.875], [0.33, 2.412, 10.503], [10.304, 8.426, 5.931], [3.071, 5.77, 12.496], [1.853, 0.997, 5.836], [0.555, 9.903, 11.622], [6.891, 4.604, 10.745], [2.06, 4.695, 13.305], [3.007, 7.018, 15.316], [1.729, 2.163, 11.307], [9.912, 2.078, 5.949], [6.963, 6.157, 5.893], [0.765, 5.51, 13.752], [0.923, 4.6, 9.143], [3.625, 4.202, 5.994], [1.872, 6.428, 7.393], [4.778, 9.428, 13.704], [7.704, 8.354, 9.268], [6.429, 9.072, 9.923], [5.74, 4.698, 9.586], [1.074, 8.669, 12.511], [3.558, 1.579, 7.763], [3.666, 2.724, 5.304], [4.993, 3.982, 12.731], [4.959, 9.68, 9.417], [2.829, 4.133, 14.658], [4.324, 0.111, 5.689], [2.386, 6.914, 5.91], [5.187, 4.408, 6.362], [7.48, 7.823, 7.796], [8.168, 5.612, 10.88], [4.714, 9.126, 6.234], [2.556, 3.998, 7.218], [9.52, 10.248, 11.994], [7.008, 6.899, 13.268], [4.313, 6.571, 16.259], [7.263, 8.487, 13.179], [6.7, 4.818, 6.739], [1.29, 4.928, 7.629], [8.218, 6.18, 12.399], [8.786, 9.569, 9.172], [5.772, 5.1, 23.642], [0.522, 7.854, 21.882], [2.318, 2.574, 18.561], [0.514, 5.127, 21.691], [0.843, 3.984, 17.991], [0.504, 9.158, 18.064], [6.766, 0.547, 12.713], [4.026, 7.856, 21.87], [4.025, -0.119, 21.685], [5.773, -0.15, 23.638], [6.757, -0.331, 15.171], [2.27, 5.102, 23.636], [9.275, 8.974, 22.18], [7.521, 1.137, 23.275], [5.74, 1.231, 19.994], [7.521, 6.386, 23.272], [0.405, 0.089, 19.52], [9.113, 1.293, 19.279], [3.915, 1.309, 18.05], [4.022, 1.139, 23.269], [4.021, 2.605, 21.88], [3.998, 0.015, 19.634], [5.781, 3.982, 20.066], [9.272, 7.539, 23.707], [9.337, 4.413, 16.468], [7.548, 0.036, 19.521], [5.77, 7.542, 23.694], [3.982, 5.303, 19.576], [4.022, 6.391, 23.264], [9.269, 9.368, 20.069], [5.77, 2.291, 23.704], [2.231, 1.207, 19.988], [0.518, 2.602, 21.879], [9.269, 5.097, 23.642], [7.528, 7.851, 21.882], [9.411, 7.791, 17.833], [9.267, 3.721, 22.172], [9.269, 2.289, 23.7], [5.717, 6.445, 19.556], [9.299, 3.976, 19.838], [7.576, 5.217, 19.508], [2.269, 3.722, 22.172], [0.724, 1.47, 17.931], [2.276, 7.541, 23.693], [2.233, 7.946, 18.357], [9.276, -0.151, 23.651], [9.58, 2.744, 17.802], [2.326, 6.512, 19.856], [2.27, 2.29, 23.699], [2.275, 8.974, 22.168], [7.528, -0.125, 21.694], [4.023, 5.126, 21.687], [7.666, 9.038, 18.065], [0.52, 1.138, 23.271], [2.277, -0.15, 23.636], [5.115, 5.234, 15.817], [3.652, 6.396, 17.74], [5.838, 9.201, 19.999], [5.604, 2.566, 18.54], [5.772, 3.722, 22.174], [7.519, 2.598, 21.88], [0.519, 6.388, 23.271], [6.872, 3.436, 15.061], [4.097, 9.066, 18.181], [7.52, 5.125, 21.69], [0.52, 5.333, 19.561], [2.268, 3.966, 20.083], [2.245, 9.223, 19.99], [0.518, -0.121, 21.69], [7.476, 6.432, 17.735], [5.779, 8.974, 22.169], [7.56, 5.072, 16.178], [1.859, 3.383, 12.356], [8.062, 0.947, 11.216], [2.48, 8.197, 16.114], [3.336, 8.371, 12.333], [6.727, 1.078, 17.699], [5.516, 6.606, 12.694], [4.958, 1.789, 15.499], [10.056, 7.493, 13.747], [7.102, 1.511, 15.759], [1.548, 0.694, 11.952], [5.969, 7.987, 18.303], [9.248, 6.485, 19.524], [8.979, 1.72, 16.235], [7.259, 3.785, 17.958], [4.36, 9.984, 15.919], [0.707, 6.619, 17.974], [9.685, 7.319, 15.98], [0.796, 5.445, 16.051], [4.797, 3.568, 14.681], [5.385, 7.782, 16.362]]}, "run_times": ["melt and quench of 2 cells with the learned potential PET-MAD, 64 runs (164 atoms): 2,916 to 5,098 s each on 4 vCPUs (AMD EPYC, Intel Xeon).", "r²SCAN relaxation, 128 runs (164 atoms): 119 to 1,020 s each on 16 vCPUs (AMD EPYC, Intel Xeon).", "HSE06 single point, 2 runs (164 atoms): 821 to 843 s each on 16 vCPUs (Intel Xeon)."]}